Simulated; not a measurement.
{"formula": "AuRhF5", "space_group": "C2/c", "property": "orbital make-up of the electronic states", "method": {"name": "r²SCAN, with Löwdin's projections of the states", "program": "our DFT code", "known_error": "In our tests on 61 crystals, our DFT code and VASP agreed within 0.05 eV on a centre and 1 point on a share nine times in ten, but another choice of orbitals often changes a share by 10 to 60% of itself, and typically moves a centre by 0.1 eV, or by 0.3 for an early metal's d and 0.7 for a metal's p."}, "notes": ["Our DFT code projects the states on free atoms' orbitals, made orthogonal by Löwdin's method, and our own script averages over energy, so counts and shares are approximate.", "A shell's centre is the mean energy of the middle 80% of its filled states, over all its element's atoms, and its marks are the means around their 10% and 90% points. Its count includes its share of the bonds, so a formally empty shell has one too.", "What a shell has below the lowest energy that is counted, as in the 2s bands of N, O and F, is left out, so its count can be short.", "Energies are from the valence-band top, and states are counted down to −12 eV. A shell may have gaps between its marks, so its centre is a mean and needn't be a level. Weight in a distant band can pull a mark far out, and the centre too.", "The shares of the highest filled and the lowest empty state are means over any states that are degenerate with them. Those within 0.3 eV can differ, since a flatter band nearby can outweigh that state.", "The rest of the states lies in shells that aren't named, such as most elements' outer s, or in no orbital, as between the atoms. Most metals' empty p shells aren't projected on, so their neighbours' counts and shares take in part of that weight.", "These states are calculated without spin–orbit coupling, which would split Au 5d.", "The remaining notes are on the crystal's structure and ground state.", "r²SCAN can choose the wrong magnetic order, or give one to a crystal that really has none."], "caution": "The crystal's structure or ground state is in some doubt; see the notes after the results.", "values": {"filled_shells": {"Au 5d": {"electrons_per_atom": 9.2, "centre_eV": -2.47, "lower_mark_eV": -5.6, "upper_mark_eV": -1.2}, "Rh 4d": {"electrons_per_atom": 7.0, "centre_eV": -2.22, "lower_mark_eV": -6.7, "upper_mark_eV": -0.2}, "F 2p": {"electrons_per_atom": 5.6, "centre_eV": -4.67, "lower_mark_eV": -6.7, "upper_mark_eV": -2.1}}, "shares_within_0.3_eV_of_the_valence_band_top_percent": {"Rh 4d": 58, "F 2p": 30, "Au 5d": 10, "the rest": 2}, "shares_within_0.3_eV_of_the_conduction_band_bottom_percent": {"Au 5d": 52, "F 2p": 27, "Rh 4d": 16, "the rest": 4}, "shares_of_the_highest_filled_state_percent": {"Rh 4d": 62, "F 2p": 30, "Au 5d": 7, "the rest": 2}, "shares_of_the_lowest_empty_state_percent": {"Au 5d": 44, "Rh 4d": 27, "F 2p": 24, "the rest": 5}, "other_spins_edge_below_the_valence_band_top_eV": 0.07, "other_spins_edge_above_the_conduction_band_bottom_eV": 0.91, "top_and_bottom_have_opposite_spins": false}, "structure": {"cell": {"a": 6.219, "b": 9.477, "c": 7.318, "beta": 102.2}, "sites": [["Au", "4e", 0, 0.3619, 0.25], ["Rh", "4a", 0, 0, 0], ["F", "4e", 0, 0.9194, 0.25], ["F", "8f", 0.0684, 0.1958, 0.4469], ["F", "8f", 0.1781, 0.4729, 0.9227]], "relaxed_in": "r²SCAN", "starting_structure": "a calculated one from the Alexandria database"}, "ground_state": {"method": "r²SCAN", "program": "our DFT code", "energy_above_hull_meV_per_atom": 99, "magnetic_order": "ferromagnetic"}, "notes_on_the_results": {"notes": ["The remaining notes are on the crystal's structure and ground state.", "Without a U, the gap in r²SCAN of a compound with moments on an open d shell can be several times too narrow."]}, "run_times": {"this_property": ["Our DFT code, r²SCAN single point with density of states (14 atoms, 144 k-points, 968-point k-mesh for the density of states, spin-polarised): 55 s on 16 vCPUs (AMD EPYC)."]}}